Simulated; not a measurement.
{"formula": "CsMnCl3·2H2O", "space_group": "Pcca", "property": "Bader charges", "method": {"name": "r²SCAN+U (U = 1.7 eV on Mn), with Bader's analysis of the density", "program": "our DFT code", "known_error": "In our tests on over 100 crystals, our DFT code's and VASP's mean charges of an element differed by 0.01 e in the median, and by about 0.3 e at most, in perchlorates, where our DFT code's match a calculation with all the electrons."}, "notes": ["A Bader charge is not an oxidation state: in a salt it's usually smaller, and in an alloy it also counts how the atoms share the space.", "Our own script averages the atoms' charges, and gives any maximum of the density on a bond between two like atoms of a non-metal or metalloid to those atoms.", "The remaining notes are on the crystal's structure and ground state.", "In our tests on five chlorides and bromides, the gap in r²SCAN with a U was up to 1.5 eV too narrow.", "r²SCAN+U can choose the wrong magnetic order, or give one to a crystal that really has none."], "structure": {"cell": {"a": 9.053, "b": 7.314, "c": 11.481}, "sites": [["Cs", "4d", 0.25, 0, 0.1482], ["Mn", "4c", 0, 0.4711, 0.25], ["O", "8f", 0.0705, 0.312, 0.87], ["H", "8f", 0.0227, 0.3069, 0.9462], ["H", "8f", 0.1766, 0.3016, 0.8847], ["Cl", "4e", 0.25, 0.5, 0.1499], ["Cl", "8f", 0.0896, 0.2268, 0.3915]], "relaxed_in": "r²SCAN+U (U = 1.7 eV on Mn)", "starting_structure": "a measured one from the Crystallography Open Database"}, "values": {"mean_charges_e": {"Cs": 0.89, "Mn": 1.51, "O": -1.26, "H": 0.61, "Cl": -0.78}, "mean_basin_volumes_Å3": {"Cs": 37.7, "Mn": 11.0, "O": 18.7, "H": 2.1, "Cl": 31.8}}, "ground_state": {"method": "r²SCAN+U", "program": "our DFT code", "energy_above_hull_meV_per_atom": 0, "magnetic_order": "antiferromagnetic"}, "run_times": {"this_property": ["Our DFT code, r²SCAN+U single point with Bader charges (44 atoms, 60 k-points, spin-polarised): 2.0 min on 16 vCPUs (AMD EPYC)."]}}